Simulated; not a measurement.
{"formula": "Y2ZrIr4Ga3", "space_group": "P-4m2", "property": "plasma frequency and Fermi velocity", "method": {"name": "r²SCAN", "program": "The DFT code and BoltzTraP2 26.3.1", "known_error": "In our tests on 28 metals, its plasma frequencies missed the measured ones by 13% in the median and were mostly too high, most of all in the magnets Fe and FeSn, at 1.7 and 2.6 times the measured."}, "notes": ["BoltzTraP2 interpolated the bands from 115 irreducible k-points. The sums over the Fermi surface are at 300 K, without spin–orbit coupling. The plasma frequency is Drude's, unscreened. All electrons are taken to have one mean free path λ, which isn't calculated. Correlations that make electrons heavier are left out."], "values": {"plasma_frequency_eV": 3.11, "rms_fermi_velocity_1e5_m_per_s": 4.0, "resistivity_times_mean_free_path_1e-16_ohm_m2": 21.0, "lowest_plasma_frequency_eV": 2.02, "highest_plasma_frequency_eV": 3.53, "resistivity_times_mean_free_path_along_best_axis_1e-16_ohm_m2": 16.2, "resistivity_times_mean_free_path_along_worst_axis_1e-16_ohm_m2": 52.2}, "structure": {"cell": {"a": 4.154, "c": 10.898}, "sites": [["Y", "2g", 0, 0.5, 0.2806], ["Zr", "1a", 0, 0, 0], ["Ir", "1c", 0.5, 0.5, 0.5], ["Ir", "1d", 0, 0, 0.5], ["Ir", "2g", 0, 0.5, 0.8509], ["Ga", "1b", 0.5, 0.5, 0], ["Ga", "2g", 0, 0.5, 0.6232]], "relaxed_in": "r²SCAN", "starting_structure": "a calculated one from the Alexandria database"}, "ground_state": {"method": "r²SCAN", "program": "dft", "energy_above_hull_meV_per_atom": 65, "magnetic_order": "none"}, "notes_on_the_results": {"notes": ["The plasma frequency is 3.53 eV in the ab plane and 2.02 along c, with a root mean square of 3.11. On their own k-mesh, these sums have 0.44 states per eV and atom at the Fermi level.", "The resistivity times λ is 16.2 × 10⁻¹⁶ Ω m² in the ab plane and 52.2 along c, with a harmonic mean of 21.0."]}, "run_times": {"this_property": ["r²SCAN single point with band energies (10 atoms, 256 k-points, bands at 50 k-points): 42 s on 4 vCPUs (Intel Xeon).", "r²SCAN single point with band energies, 2 runs (10 atoms, 256 k-points): 7 s (bands at 115 k-points) and 29 s (bands at 320 k-points) on 16 vCPUs (AMD EPYC).", "BoltzTraP2, band interpolation and Boltzmann transport, 2 runs (10 atoms, 9 bands): 2 s (115 irreducible k-points) and 3 s (50 irreducible k-points) on 4 vCPUs (AMD EPYC).", "Together these used 13 vCPU-minutes."]}}